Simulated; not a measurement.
{"formula": "Hg4Te3S", "space_group": "P-4m2", "property": "Seebeck coefficient against doping and temperature", "of": {"carriers": "electrons"}, "method": {"name": "Boltzmann equation at a constant relaxation time, on HSE06's bands with spin–orbit coupling, as our own script fitted them to its levels and r²SCAN's", "program": "The DFT code and BoltzTraP2 26.3.1", "known_error": "In our tests on five undoped semimetals at 300 K, it had the wrong sign in two, and missed the measured coefficients by 8 to 79 μV/K, while it gave another, Fe₂VAl, a false gap of about 1 eV. In later tests with the DFT code on ScAs and WSi₂, whose bands overlap by over 1 eV, it had the right signs, and missed their small coefficients by up to 7 μV/K. In our tests on 16 doped crystals with gaps under 1 eV in r²SCAN, it missed 66 measured coefficients by 20 μV/K in the median, and nine in ten by under 70."}, "notes": ["BoltzTraP2 interpolated the bands from 157 k-points that symmetry leaves distinct, and misses further points near the edges by about 1 meV.", "The undoped values hang on the gap, and the coefficient above all on the assumption that electrons and holes have the same relaxation time.", "Each mass is that of one parabolic band with as many electrons and the same conductivity or Seebeck coefficient. Those are of the electrons alone, and count the undoped crystal's own among them.", "The values without an axis are for grains of all orientations side by side.", "While one sign of carrier conducts, the coefficient depends on how the relaxation time changes with energy, and not on its length. The second set of values has scattering in proportion to the density of states, which in doped crystals missed measurements by more, nearly always falling short, and sometimes had the wrong sign.", "Doping only moves the Fermi level in the static crystal's bands, which is crude at 10²¹ per cm³. Phonon drag and polarons are left out, and whether the crystal can be so doped or so heated isn't calculated."], "caution": "Some of these results are doubtful; see the notes after them.", "structure": {"cell": {"a": 4.521, "c": 12.639}, "sites": [["Hg", "2g", 0, 0.5, 0.1328], ["Hg", "2g", 0, 0.5, 0.6036], ["Te", "1a", 0, 0, 0], ["Te", "2f", 0.5, 0.5, 0.2648], ["S", "1d", 0, 0, 0.5]], "relaxed_in": "r²SCAN+rVV10", "starting_structure": "a calculated one, made by putting other elements into a structure from the Materials Project or the Crystallography Open Database and relaxing it with the learned potential PET-OMat"}, "values": {"net_doping_per_cm3": [1e+18, 1e+19, 1e+20, 1e+21], "seebeck_coefficient_microvolt_per_K": {"300 K": [-104, -54, null, null], "600 K": [-77, -92, null, null], "900 K": [-69, -92, null, null]}, "seebeck_coefficient_with_scattering_by_density_of_states_microvolt_per_K": {"300 K": [-113, -23, null, null], "600 K": [-98, -50, null, null], "900 K": [-83, -61, null, null]}, "seebeck_coefficient_by_axis_microvolt_per_K": {"a": {"300 K": [-115, -51, null, null], "600 K": [-79, -89, null, null], "900 K": [-60, -86, null, null]}, "c": {"300 K": [-72, -60, null, null], "600 K": [-72, -99, null, null], "900 K": [-91, -106, null, null]}}, "conductivity_over_relaxation_time_1e18_per_ohm_m_s": {"300 K": [0.54, 2.8, null, null], "600 K": [1.4, 2.8, null, null], "900 K": [2.6, 3.4, null, null]}, "conductivity_over_relaxation_time_by_axis_1e18_per_ohm_m_s": {"a": {"300 K": [0.61, 3.0, null, null], "600 K": [1.5, 2.9, null, null], "900 K": [2.8, 3.6, null, null]}, "c": {"300 K": [0.4, 2.3, null, null], "600 K": [1.2, 2.4, null, null], "900 K": [2.3, 3.0, null, null]}}, "undoped_seebeck_coefficient_microvolt_per_K": {"300 K": -59, "600 K": -66, "900 K": -64}, "undoped_seebeck_coefficient_with_scattering_by_density_of_states_microvolt_per_K": {"300 K": -132, "600 K": -103, "900 K": -85}, "undoped_seebeck_coefficient_by_axis_microvolt_per_K": {"a": {"300 K": -90, "600 K": -70, "900 K": -55}, "c": {"300 K": 20, "600 K": -59, "900 K": -88}}, "undoped_conductivity_over_relaxation_time_1e18_per_ohm_m_s": {"300 K": 0.41, "600 K": 1.4, "900 K": 2.6}, "undoped_conductivity_over_relaxation_time_by_axis_1e18_per_ohm_m_s": {"a": {"300 K": 0.45, "600 K": 1.5, "900 K": 2.8}, "c": {"300 K": 0.35, "600 K": 1.2, "900 K": 2.2}}, "undoped_carriers_of_each_sign_per_cm3": {"300 K": 9e+17, "600 K": 3.9e+18, "900 K": 8.9e+18}, "fermi_level_above_the_conduction_band_bottom_eV": {"300 K": [0.03, 0.17, null, null], "600 K": [0.07, 0.16, null, null], "900 K": [0.11, 0.17, null, null]}, "conductivity_mass_in_electron_masses": {"300 K": [0.083, 0.1, null, null], "600 K": [0.099, 0.11, null, null], "900 K": [0.12, 0.12, null, null]}, "seebeck_mass_in_electron_masses": {"300 K": [0.085, 0.084, null, null], "600 K": [0.085, 0.088, null, null], "900 K": [0.091, 0.094, null, null]}, "highest_power_factor_over_relaxation_time_1e10_W_per_m_K2_s": {"300 K": 1.0, "600 K": 2.4, "900 K": 4.3}, "doping_at_that_power_factor_per_cm3": {"300 K": 3e+18, "600 K": 1e+19, "900 K": 4e+19}, "seebeck_coefficient_at_that_power_factor_microvolt_per_K": {"300 K": -95, "600 K": -84, "900 K": -76}, "with_a_coefficient_of_at_least_100_microvolt_per_K": {"highest_power_factor_over_relaxation_time_1e10_W_per_m_K2_s": {"300 K": 0.99}, "doping_at_that_power_factor_per_cm3": {"300 K": 3e+18}, "seebeck_coefficient_at_that_power_factor_microvolt_per_K": {"300 K": -100}}, "gap_of_these_bands_eV": 0.02}, "ground_state": {"method": "r²SCAN+rVV10", "program": "dft", "energy_above_hull_meV_per_atom": 30, "magnetic_order": "none"}, "notes_on_the_results": {"notes": ["The bands are r²SCAN's, corrected by a fit to HSE06's own levels at 60 k-points. Near the edges the fit misses a point that is left out of it by about 16 meV, on average.", "The bands have a gap of 0.02 eV, against a gap of 0.02 eV in r²SCAN with spin–orbit coupling. A narrow gap or an overlap can change much with the method, and these results with it. HSE06 was made self-consistent on a thin k-mesh, which can widen a narrow gap by about 0.05 eV.", "Within 0.3 eV of their bottom, the conduction bands have minima at Γ (one valley). Near the valence band's top the fit misses one of HSE06's own levels by 29 meV.", "If the real crystal has a gap, even HSE06 may leave it too narrow or closed, since the structure was relaxed without one, which can move the bonds that set it.", "The undoped crystal's own electrons and holes change the coefficient by 10 μV/K or more up to 10¹⁸ per cm³ at 300 K, up to 10¹⁹ at 600 K and up to 10¹⁹ at 900 K, and the second set's often at heavier doping and lower temperature too. Those values hang on the gap, and on giving electrons and holes the same relaxation time.", "A null Seebeck coefficient at one doping is where the Fermi level would lie over 0.5 eV beyond the gap, which wasn't calculated.", "The highest power factor is sought among the dopings of 10¹⁷ to 10²¹ per cm³ that give the coefficient the carriers' own sign, and leave the Fermi level within 0.5 eV of the gap. At 300, 600 and 900 K its coefficient is under 100 μV/K in size, so the carriers' own conduction of heat would leave a poor thermoelectric.", "The remaining notes are on the crystal's structure and ground state.", "The ground state's bands, in r²SCAN+rVV10, touch or overlap only slightly, and that functional can close a real gap."]}, "run_times": {"this_property": ["r²SCAN single point, 2 runs (8 atoms): 13 s (32 k-points) and 26 s (384 k-points) on 4 vCPUs (AMD EPYC).", "r²SCAN single point with band energies, 2 runs (8 atoms, 196 k-points): 13 s (bands at 111 k-points) and 18 s (bands at 288 k-points) on 16 vCPUs (AMD EPYC).", "r²SCAN single point with band energies (8 atoms, 196 k-points, bands at 3 k-points): 30 s on 4 vCPUs (AMD EPYC).", "r²SCAN+SOC single point with band energies, 8 runs (8 atoms, 196 k-points): from 21 s (bands at 6 k-points) to 72 s (bands at 68 k-points) on 16 vCPUs (AMD EPYC), summing to 5.0 min.", "Gaussian-process model of a hybrid's correction to the bands, 5 runs: 1 to 2 s each on 4 vCPUs (AMD EPYC), summing to 6 s.", "HSE06+SOC single point with band energies, 4 runs (8 atoms, 16 k-points, light settings): from 4.3 min (bands at 12 k-points) to 5.5 min (bands at 18 k-points) on 16 vCPUs (AMD EPYC), summing to 19 min.", "BoltzTraP2, band interpolation and Boltzmann transport (8 atoms, 10 bands, 157 irreducible k-points): 5 s on 4 vCPUs (AMD EPYC).", "BoltzTraP2, band interpolation and search for valleys (8 atoms, 10 bands, 157 irreducible k-points): 4 s on 4 vCPUs (AMD EPYC).", "Together these used 6.6 vCPU-hours."]}}